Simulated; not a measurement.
{"formula": "Ti3VC2Sb2", "space_group": "P3m1", "property": "plasma frequency and Fermi velocity", "method": {"name": "r²SCAN", "program": "The DFT code and BoltzTraP2 26.3.1", "known_error": "In our tests on 28 metals, its plasma frequencies missed the measured ones by 13% in the median and were mostly too high, most of all in the magnets Fe and FeSn, at 1.7 and 2.6 times the measured."}, "notes": ["BoltzTraP2 interpolated the bands from 553 irreducible k-points. The sums over the Fermi surface are at 300 K, without spin–orbit coupling. The plasma frequency is Drude's, unscreened. All electrons are taken to have one mean free path λ, which isn't calculated. Correlations that make electrons heavier are left out."], "values": {"plasma_frequency_eV": 4.25, "rms_fermi_velocity_1e5_m_per_s": 4.89, "resistivity_times_mean_free_path_1e-16_ohm_m2": 13.8, "lowest_plasma_frequency_eV": 2.77, "highest_plasma_frequency_eV": 4.82, "resistivity_times_mean_free_path_along_best_axis_1e-16_ohm_m2": 10.7, "resistivity_times_mean_free_path_along_worst_axis_1e-16_ohm_m2": 31.7}, "structure": {"cell": {"a": 3.234, "c": 12.841}, "sites": [["Ti", "1a", 0, 0, 0], ["Ti", "1a", 0, 0, 0.3449], ["Ti", "1b", "1/3", "2/3", 0.514], ["V", "1b", "1/3", "2/3", 0.8436], ["C", "1c", "2/3", "1/3", 0.4291], ["C", "1c", "2/3", "1/3", 0.9181], ["Sb", "1a", 0, 0, 0.6851], ["Sb", "1b", "1/3", "2/3", 0.1733]], "relaxed_in": "r²SCAN", "starting_structure": "a calculated one, made by putting other elements into a structure from the Materials Project or the Crystallography Open Database and relaxing it with the learned potential PET-OMat"}, "ground_state": {"method": "r²SCAN", "program": "dft", "energy_above_hull_meV_per_atom": 32, "magnetic_order": "none"}, "notes_on_the_results": {"notes": ["The plasma frequency is 4.82 eV in the ab plane and 2.77 along c, with a root mean square of 4.25. On their own k-mesh, these sums have 0.42 states per eV and atom at the Fermi level.", "The resistivity times λ is 10.7 × 10⁻¹⁶ Ω m² in the ab plane and 31.7 along c, with a harmonic mean of 13.8."]}, "run_times": {"this_property": ["r²SCAN single point with band energies (8 atoms, 432 k-points, bands at 88 k-points): 19 s on 4 vCPUs (AMD EPYC).", "r²SCAN single point with band energies, 4 runs (8 atoms, 432 k-points): from 10 s (bands at 198 k-points) to 17 s (bands at 320 k-points) on 16 vCPUs (AMD EPYC), summing to 58 s.", "BoltzTraP2, band interpolation and Boltzmann transport, 3 runs (8 atoms, 7 bands): from 5 s (198 irreducible k-points) to 6 s (553 irreducible k-points) on 4 vCPUs (Intel Xeon), summing to 17 s.", "Together these used 18 vCPU-minutes."]}}